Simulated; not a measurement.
{"property": "how strain changes a hop's barrier", "host": "zinc-blende ZnTe", "formula": "ZnTe", "defect": "In on a site of Zn paired with a vacancy of Zn", "symbol": "In_Zn–v_Zn", "method": "Plane-wave PAW DFT, in a supercell of 256 sites with one k-point away from Γ, Gaussian smearing of 0.01 eV and no symmetry, at 0 K and without vibrations, dispersion or spin–orbit coupling. The starts are the lowest form and the highest saddle of the lowest path for long-range travel that a search with elastic bands had found in r²SCAN, without strain and with an older build. That path keeps the vacancy within 6.0 Å of the guest. r²SCAN relaxed the atoms to 0.005 eV/Å without strain, and to 0.01 at each strain of the series. The saddle, to twice those forces, came from a minimum-mode search that tested its curvature and order once but not its ends, and was mostly followed by relaxations across that mode and our own Newton steps along it. HSE06 and PBEsol each moved the atoms again, without strain. Each method has its own lattice and elastic constants, and its cutoff's middle is 450 eV in r²SCAN, 390 eV in HSE06 and 390 eV in PBEsol. Each relaxed cell was searched for lower electronic states. A strained one starts from the unstrained structure and magnetic order, so another form may come lower under strain. Dipoles come from the stress less the perfect supercell's, averaged over the defect's own symmetry. Charged formation energies have Kumagai and Oba's correction, with r²SCAN's static permittivity and its slope in the strain. Their dipoles take the band edge's own slope, in place of the program's estimated offset. A barrier is a plain difference of energies.", "known_error": "This kind missed its check against measurements. The main methods missed five measured migration volumes, all small, by 93% of their mean size on average. Only one was in a host with a gap, germanium, where r²SCAN has the right sign but over twice the size. No saddle's anisotropy was checked. A migration volume can depend on the supercell's size, mostly in oxides and Ge. In r²SCAN a larger supercell changed 13 of 77 migration volumes by over 10% and 0.5 Å³, with a median of 19% among those. Ten of them were among the 32 in oxides, and two among the five in Ge.", "definitions": "Strain and stress are positive in tension. The conventional cell's a lies along x and its b in the plane of x and y, and tensors are listed as xx, yy, zz, yz, xz and xy. The elastic dipole is minus the formation energy's slope in the strain, with the atoms' chemical potentials fixed. The relaxation volume is that energy's slope in the pressure, where 1 Å³ is 6.24 meV/GPa. It's the crystal's change of volume at a fixed number of sites. An atom's listed neighbours are only its nearest, and may leave out bonds that are over about a tenth longer. So these volumes and the series leave out the new site that a vacancy's atom may take elsewhere, which its formation volume and enthalpy would include. A charged defect's values depend on where its electrons go, and have the Fermi level tied to the valence band's top unless they name the conduction band. Where a strain splits either edge, dipoles and slopes take its mean. The barrier is the saddle's energy over the lowest form's, which needn't lie beside it, and leaves out the defect's formation. The migration dipole is the saddle's less the mean over the lowest form's orientations, and a positive migration volume means that pressure raises the barrier. Under biaxial strain the crystal is a film on the named plane with a free face, and under uniaxial stress a bar along the named direction with free sides, both by linear elasticity. Slopes are for the printed orientation under each equivalent plane or direction. The series takes at each sign the one that lowers the energy most, as if the defect could turn, and does so for the form and the saddle separately, so it gives the easiest copy of this hop, which needn't be enough for long-range travel. The barrier's slopes hold only while a strain splits the lowest form's orientations by less than kT.", "notes": ["Another saddle on the path lay within 0.15 eV of this one, and could become the highest under strain.", "This charge needn't be the stable one at a given Fermi level."], "host_crystal": {"space_group": "F-43m", "a_b_c_Å": {"r²SCAN": [6.114, 6.114, 6.114], "HSE06": [6.146, 6.146, 6.146], "PBEsol": [6.066, 6.066, 6.066]}, "volume_per_atom_Å3": {"r²SCAN": 28.57, "HSE06": 29.02, "PBEsol": 27.9}, "bulk_modulus_GPa": {"r²SCAN": 50, "HSE06": 48, "PBEsol": 50}, "elastic_constants_in_r²SCAN_GPa": {"C11": 72, "C12": 39, "C44": 34}, "band_gap_eV": {"r²SCAN": 1.8, "HSE06": 2.16, "PBEsol": 1.24}, "gap_under_pressure_meV_per_GPa": {"r²SCAN": 101.0, "HSE06": 109.3, "PBEsol": 94.1}}, "lowest_form": {"charge": -1, "net_spin_μB": 0, "structure_in_r²SCAN": {"point_group_within_0.04_Å": "m", "in_words": "One In has 4 Te at 2.75 to 2.82 Å, and lies on a site of Zn, which in the perfect crystal has 4 neighbours at a mean 2.65 Å. A site of Zn, which in the perfect crystal has 4 neighbours at a mean 2.65 Å, is empty, with 4 Te at 2.42 to 2.50 Å from its middle.", "nearest_atoms_Å": ["In -1.50 -1.49 -0.04", "Te 0.16 0.16 -1.48", "Te 2.93 0.07 1.47", "Te 0.07 2.93 1.47", "Te 2.94 2.94 -1.41", "Te -3.17 -3.17 -1.57", "Te 0.06 -3.14 1.65", "Te -3.14 0.06 1.65"]}, "Bader_charges_and_volumes_in_r²SCAN": "In +0.83 e and 24.3 Å³; the perfect host's Te -0.61 e and 40.1 Å³; the perfect host's Zn +0.61 e and 17.0 Å³", "elastic_dipole_eV": {"r²SCAN": [-1.0, -1.0, -0.8, -0.2, -0.2, 0.0], "HSE06": [-1.3, -1.3, -1.2, -0.2, -0.2, 0.0], "PBEsol": [-2.6, -2.6, -2.4, -0.2, -0.2, -0.1]}, "relaxation_volume_Å3": {"r²SCAN": -3.0, "HSE06": -4.2, "PBEsol": -8.0}, "relaxation_volume_with_the_Fermi_level_at_the_conduction_band_Å3": {"r²SCAN": -19.2, "HSE06": -21.8, "PBEsol": -23.1}}, "saddle": {"charge": -1, "net_spin_μB": 0, "structure_in_r²SCAN": {"point_group_within_0.04_Å": "1", "in_words": "One In has 4 Te at 2.71 to 2.82 Å, and lies on a site of Zn, which in the perfect crystal has 4 neighbours at a mean 2.65 Å. One Zn lies between the sites, with 1 Te at 2.55 Å and 4 Te at 2.87 to 3.06 Å. A site of Zn, which in the perfect crystal has 4 neighbours at a mean 2.65 Å, is empty, with 3 Te at 2.43 to 2.53 Å and 1 Te at 2.92 Å from its middle. A site of Zn, which in the perfect crystal has 4 neighbours at a mean 2.65 Å, is empty, with 4 Te at 2.46 to 2.59 Å from its middle. The host's other largest moves are Te by 0.31 Å.", "nearest_atoms_Å": ["In -2.53 -1.10 1.17", "Zn 1.41 0.29 -0.42", "Te -0.86 3.33 2.54", "Te -0.85 -2.55 -3.33", "Te 2.06 3.28 -0.37", "Te 2.07 0.41 2.50", "Te -1.13 0.37 -0.63", "Te 2.09 0.42 -3.26", "Te 2.10 -2.49 -0.35", "Te -0.90 -2.72 2.77", "Te -4.13 0.51 2.80", "Te -4.13 -2.76 -0.46"]}, "Bader_charges_and_volumes_in_r²SCAN": "In +0.85 e and 23.9 Å³; Zn +0.71 e and 15.8 Å³", "elastic_dipole_eV": {"r²SCAN": [1.5, -3.3, -3.4, -1.2, 0.1, -0.1], "HSE06": [1.2, -3.4, -3.7, -1.1, 0.1, 0.0], "PBEsol": [-0.3, -4.3, -4.6, -1.1, 0.0, -0.2]}, "relaxation_volume_Å3": {"r²SCAN": -5.5, "HSE06": -6.7, "PBEsol": -9.8}, "relaxation_volume_with_the_Fermi_level_at_the_conduction_band_Å3": {"r²SCAN": -21.7, "HSE06": -24.2, "PBEsol": -24.9}}, "hop": {"largest_moves_between_its_ends": "Zn by (0.0, 3.0, 3.0) Å", "barrier_eV": {"r²SCAN": 1.42, "HSE06": 1.41, "PBEsol": 1.33}, "migration_dipole_eV": {"r²SCAN": [2.5, -2.3, -2.5, -1.2, 0.1, -0.1], "HSE06": [2.4, -2.2, -2.5, -1.1, 0.1, 0.0], "PBEsol": [2.2, -1.8, -2.0, -1.1, 0.0, -0.2]}, "migration_volume_Å3": {"r²SCAN": -2.5, "HSE06": -2.5, "PBEsol": -1.8}, "slopes_of_the_barrier": {"meV_per_%_of_biaxial_strain": {"(0 0 1)": {"r²SCAN": -29, "HSE06": -29, "PBEsol": -26}, "(0 1 0)": {"r²SCAN": -25, "HSE06": -23, "PBEsol": -22}, "(1 0 0)": {"r²SCAN": 75, "HSE06": 72, "PBEsol": 63}}, "meV_per_%_of_strain_under_uniaxial_stress": {"[1 1 0], [1 0 1]": {"r²SCAN": -13, "HSE06": -13, "PBEsol": -11}, "[1 -1 0]": {"r²SCAN": -15, "HSE06": -15, "PBEsol": -15}, "[1 0 -1]": {"r²SCAN": -12, "HSE06": -10, "PBEsol": -11}, "[0 1 1]": {"r²SCAN": 50, "HSE06": 47, "PBEsol": 42}, "[0 1 -1]": {"r²SCAN": 25, "HSE06": 24, "PBEsol": 20}}}, "classical_rates_with_an_assumed_prefactor_of_1e13_per_s": {"at_400_°C": {"log10_of_hops_per_s": {"r²SCAN": 2.4, "HSE06": 2.5, "PBEsol": 3.0}, "factor_at_1_GPa_of_pressure": {"r²SCAN": 1.3, "HSE06": 1.3, "PBEsol": 1.2}, "range_of_the_methods_in_decades": 0.6}}}, "agreement_of_the_methods": "Each of the defect's volumes and slopes has 3 methods. Of the 13 that aren't close to zero, they agree on every sign, and their range is a median 16% of the largest size.", "series_in_r²SCAN": {"hydrostatic_pressure": {"volume_change_%": [-1.5, 0.0, 1.5], "pressure_GPa": [0.77, 0.0, -0.72], "lowest_form": {"mean_distance_from_In_to_its_4_nearest_Te_Å": [2.792, 2.802, 2.812], "mean_distance_from_an_empty_site_of_Zn_to_its_neighbours_Å": [2.433, 2.47, 2.508]}, "saddle": {"mean_distance_from_In_to_its_4_nearest_Te_Å": [2.772, 2.784, 2.795], "mean_distance_from_an_empty_site_of_Zn_to_its_neighbours_less_any_that_has_left_its_site_Å": [2.544, 2.575, 2.606]}, "barrier_eV": [1.403, 1.416, 1.426]}, "biaxial_strain_on_(0 0 1)_unless_another_is_named": {"strain_%": [-2.0, -1.0, 0.0, 1.0, 2.0], "stress_GPa": [-1.47, -0.71, 0.0, 0.66, 1.27], "volume_change_per_unit_strain": 0.91, "lowest_form": {"plane": ["(0 0 1)", "(0 0 1)", null, "(0 1 0)", "(0 1 0)"], "mean_distance_from_In_to_its_4_nearest_Te_Å": [2.792, 2.797, 2.802, 2.809, 2.816], "mean_distance_from_an_empty_site_of_Zn_to_its_neighbours_Å": [2.43, 2.448, 2.47, 2.493, 2.518]}, "saddle": {"plane": ["(1 0 0)", "(1 0 0)", null, "(0 0 1)", "(0 0 1)"], "mean_distance_from_In_to_its_4_nearest_Te_Å": [2.77, 2.776, 2.784, 2.791, 2.798], "mean_distance_from_an_empty_site_of_Zn_to_its_neighbours_less_any_that_has_left_its_site_Å": [2.542, 2.556, 2.575, 2.595, 2.618]}, "barrier_eV": [1.26, 1.34, 1.416, 1.378, 1.322]}, "uniaxial_stress_along_[1 1 0]_unless_another_is_named": {"strain_%": [-1.0, 0.0, 1.0], "stress_GPa": [-0.69, 0.0, 0.66], "volume_change_per_unit_strain": 0.45, "lowest_form": {"direction": ["[1 1 0]", null, "[1 0 -1]"], "mean_distance_from_In_to_its_4_nearest_Te_Å": [2.8, 2.802, 2.806], "mean_distance_from_an_empty_site_of_Zn_to_its_neighbours_Å": [2.46, 2.47, 2.48]}, "saddle": {"direction": ["[0 1 1]", null, "[1 -1 0]"], "mean_distance_from_In_to_its_4_nearest_Te_Å": [2.779, 2.784, 2.788], "mean_distance_from_an_empty_site_of_Zn_to_its_neighbours_less_any_that_has_left_its_site_Å": [2.562, 2.575, 2.585]}, "barrier_eV": [1.365, 1.416, 1.401]}}, "run_times": ["r²SCAN relaxation and search for lower states of the perfect supercell, in the DFT code (256 atoms): 494 s on 32 vCPUs (AMD EPYC).", "r²SCAN relaxation and search for lower states, in the DFT code (255 atoms): 807 s on 32 vCPUs (AMD EPYC 9755).", "r²SCAN relaxations and searches for lower states under strain of the perfect supercell, in the DFT code, 8 runs (256 atoms): 1,006 to 2,238 s each on 32 vCPUs (AMD EPYC 9755, Intel Xeon 6975P-C).", "r²SCAN relaxations and searches for lower states under strain, in the DFT code (255 atoms): 5,211 s on 32 vCPUs (AMD EPYC 9755).", "r²SCAN saddle search and search for lower states, in the DFT code (255 atoms): 3,271 s on 32 vCPUs (AMD EPYC 9755).", "r²SCAN saddle searches and searches for lower states under strain, in the DFT code (255 atoms): 4,704 s on 32 vCPUs (AMD EPYC).", "HSE06 relaxation and search for lower states of the perfect supercell, in the DFT code (256 atoms): 110 s on one H100.", "HSE06 relaxation and search for lower states, in the DFT code (255 atoms): 129 s on one H100.", "HSE06 saddle search and search for lower states, in the DFT code (255 atoms): 136 s on one H100.", "PBEsol relaxation and search for lower states of the perfect supercell, in the DFT code (256 atoms): 418 s on 32 vCPUs (AMD EPYC 9755).", "PBEsol relaxation and search for lower states, in the DFT code (255 atoms): 423 s on 32 vCPUs (Intel Xeon 6975P-C).", "PBEsol saddle search and search for lower states, in the DFT code (255 atoms): 849 s on 32 vCPUs (AMD EPYC 9755)."]}